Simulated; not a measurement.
{"formula": "Ca8Au2Al", "space_group": "C2/m", "property": "Bader charges", "method": {"name": "r²SCAN, with Bader's analysis of the density", "program": "our DFT code", "known_error": "In our tests on over 100 crystals, our DFT code's and VASP's mean charges of an element differed by 0.01 e in the median, and by about 0.3 e at most, in perchlorates, where our DFT code's match a calculation with all the electrons."}, "notes": ["Sites are numbered by element in the order of the structure's list, and are given only where an element's atoms differ by 0.05 e or more.", "A Bader charge is not an oxidation state: in a salt it's usually smaller, and in an alloy it also counts how the atoms share the space.", "Our own script averages the atoms' charges, and gives any maximum of the density on a bond between two like atoms of a non-metal or metalloid to those atoms.", "Electrons between the atoms, as in an electride, count as an atom's unless the density has a maximum there.", "The values leave out spin–orbit coupling."], "structure": {"cell": {"a": 9.325, "b": 13.665, "c": 5.694, "beta": 104.28}, "sites": [["Ca", "4g", 0, 0.2399, 0], ["Ca", "4i", 0.371, 0, 0.1894], ["Ca", "8j", 0.1932, 0.1299, 0.5836], ["Au", "4h", 0, 0.3174, 0.5], ["Al", "2a", 0, 0, 0]], "relaxed_in": "r²SCAN", "starting_structure": "a calculated one from the Alexandria database"}, "values": {"mean_charges_e": {"Ca": 1.17, "Au": -3.18, "Al": -3.03}, "charges_of_unlike_sites_e": {"Ca1": 1.2, "Ca2": 1.21, "Ca3": 1.14}, "mean_basin_volumes_Å3": {"Ca": 19.5, "Au": 62.1, "Al": 71.2}}, "ground_state": {"method": "r²SCAN", "program": "our DFT code", "energy_above_hull_meV_per_atom": 62, "magnetic_order": "none"}, "run_times": {"this_property": ["Our DFT code, r²SCAN single point with Bader charges (11 atoms, 288 k-points): 23 s on 16 vCPUs (AMD EPYC)."]}}